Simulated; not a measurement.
{"formula": "Yb2Fe12P7", "space_group": "P-6", "property": "relaxed structure and formation energy", "method": {"name": "r²SCAN", "program": "dft", "known_error": "On magnetic metals in our tests, it missed measured formation enthalpies by 0.08 eV per atom and volumes by 2% on average. Its competing phases and elements may have used any of our builds. Put on one zero, their energies agreed within 0.13 meV per atom in nine of ten, but about one magnetic run in fifty ended in another state."}, "notes": ["A learned potential took the relaxation's first steps, and DFT finished it. No distortion of lower symmetry was looked for, except any that an order of spins or orbitals brings, so the crystal may be unstable against one.", "In our tests the cohesive energies of 22 transition metals missed by 0.4 eV per atom on average, and a compound carries its elements' errors in proportion.", "The states at the Fermi level are averaged over about 0.1 eV.", "A label such as Yb1 counts that element's sites, in the structure's order.", "Our list of phases has no other structure of this formula, so none was compared.", "r²SCAN puts ytterbium's filled 4f states too high, which often closes a gap.", "r²SCAN can give a metal moments that are too large, or that the real one lacks, and can choose the wrong order."], "caution": "Some of these results are doubtful; see the notes after them.", "values": {"formation_energy_eV_per_atom": -0.536, "energy_above_hull_meV_per_atom": 24, "cohesive_energy_eV_per_atom": 4.52, "band_gap_eV": 0.0, "states_at_fermi_level_per_eV_per_atom": 0.58, "unenhanced_sommerfeld_coefficient_mJ_per_K2_per_mol_of_atoms": 1.37, "density_g_per_cm3": 7.56, "volume_Å3_per_atom": 12.9, "magnetic_order": "antiferromagnetic", "kind_of_order_is_decided_in_this_method": false, "net_moment_μB_per_formula_unit": 0.0, "formation_energy_with_spin_orbit_eV_per_atom": -0.542, "band_gap_with_spin_orbit_eV": 0.0, "states_at_fermi_level_with_spin_orbit_per_eV_per_atom": 0.68, "dimensions_of_bonding": 3, "is_polar": false, "nearest_neighbours_Å": {"Fe–P": 2.25, "Yb–P": 2.77}, "neighbours": {"Yb1": "6 P at 2.77 Å, 12 Fe (6 at 3.08, 3 at 3.17 and 3 at 3.21 Å) and 2 Yb at 3.56 Å [YbP₆ trigonal prism]", "Yb2": "6 P at 2.81 Å, 9 Fe (6 at 3.07 and 3 at 3.18 Å) and 2 Yb at 3.56 Å [YbP₆ trigonal prism]", "Fe1 and Fe3": "4 P at 2.31 to 2.39 Å, 5 Fe at 2.54 to 2.78 Å and 3 Yb at 3.07 to 3.21 Å [FeP₄ tetrahedron, angles 100 to 115°]", "Fe2": "4 P (1 at 2.25, 2 at 2.33 and 1 at 2.36 Å), 7 Fe at 2.54 to 2.80 Å and 1 Yb at 3.17 Å [FeP₄ tetrahedron, angles 97 to 118°]", "Fe4": "5 P (1 at 2.41, 2 at 2.55 and 2 at 2.56 Å) and 7 Fe at 2.66 to 2.80 Å", "P1": "9 Fe (3 at 2.25 and 6 at 2.55 Å) [PFe₉ tricapped trigonal prism]", "P2": "7 Fe at 2.31 to 2.56 Å and 2 Yb at 2.81 Å", "P3": "7 Fe (5 at 2.33, 1 at 2.35 and 1 at 2.41 Å) and 2 Yb at 2.77 Å"}, "lowest_mixture_of_other_formulas": [{"formula": "YbFe5P3", "space_group": "Pnma", "share_of_atoms": 0.857, "formation_energy_eV_per_atom": -0.599, "structure_is_from": "the Materials Project"}, {"formula": "Fe3P", "space_group": "I-4", "share_of_atoms": 0.095, "formation_energy_eV_per_atom": -0.264, "structure_is_from": "the Materials Project"}, {"formula": "FeP", "space_group": "Pnma", "share_of_atoms": 0.048, "formation_energy_eV_per_atom": -0.45, "structure_is_from": "the Materials Project"}], "energy_above_that_mixture_meV_per_atom": 24}, "structure": {"cell": {"a": 9.373, "c": 3.561}, "sites": [["Yb", "1a", 0, 0, 0], ["Yb", "1d", "1/3", "2/3", 0.5], ["Fe", "3j", 0.0936, 0.3798, 0], ["Fe", "3j", 0.3904, 0.2144, 0], ["Fe", "3k", 0.0514, 0.7611, 0.5], ["Fe", "3k", 0.5292, 0.1104, 0.5], ["P", "1e", "2/3", "1/3", 0], ["P", "3j", 0.0811, 0.6203, 0], ["P", "3k", 0.2446, 0.0422, 0.5]], "relaxed_in": "r²SCAN", "before_relaxation": {"source": "a calculated one from the Materials Project", "space_group": "P-6", "cell": {"a": 8.962, "c": 3.616}, "sites": [["Yb", "1a", 0, 0, 0], ["Yb", "1d", "1/3", "2/3", 0.5], ["Fe", "3j", 0.0955, 0.3844, 0], ["Fe", "3j", 0.3944, 0.2152, 0], ["Fe", "3k", 0.0541, 0.7656, 0.5], ["Fe", "3k", 0.5446, 0.1136, 0.5], ["P", "1e", "2/3", "1/3", 0], ["P", "3j", 0.0746, 0.6245, 0], ["P", "3k", 0.2673, 0.0477, 0.5]]}}, "notes_on_the_results": {"notes": ["The values with spin–orbit coupling rest on a further run, with no atom moved and the spins started along c. All the others leave it out. The coupling's change in the states at the Fermi level is only rough, above all near a band's edge, since its tetrahedra aren't corrected for the bands' curvature.", "The hull is built from a list of measured and predicted phases of these elements, in the same method. Most of those were relaxed by a learned potential and then loosely by DFT, which in a few left the potential's cell as it was. Where a further search of such a phase's structure and magnetic order ended lower and lowers the hull, that result counts.", "Through its 6 P, each Yb shares faces with 2 Yb, edges with 12 Fe, and corners with 18 Fe. Through their 4 P, Fe1 and Fe3 each share edges with 3 Yb and 5 Fe, and corners with 2 Yb and 14 Fe (Fe–P–Fe 100 to 140°). Through its 4 P, Fe2 shares edges with 1 Yb and 7 Fe, and corners with 4 Yb and 12 Fe (Fe–P–Fe 100 to 140°). Through its 5 P, Fe4 shares edges with 1 Yb and 11 Fe, and corners with 4 Yb and 12 Fe (Fe–P–Fe 108 to 138°).", "The formation energy is relative to fcc Yb, ferromagnetic bcc Fe and black P (measured enthalpies usually start from red P or else from white P, which lies higher).", "r²SCAN binds trivalent Yb too weakly, by about 0.6 eV for each Yb atom beyond its usual error, and divalent YbCl₂ by 0.4, in our tests against measurement. r²SCAN puts the magnetic metals Cr, Fe and Co too low in energy beside many of their compounds, so one that has been made can seem unstable, most of all where that element is among its competing phases. In our tests, the formation energies of CoSb, Co₂P, Zr₂Co, HfCo₂, FeGe, FeSi and Cr₃Si lay about 0.1 to 0.2 eV per atom above measured ones, but those of Pt's alloys with Cr or Fe (CrPt₃, FePt, FePt₃ and Fe₃Pt) lay about as far below.", "The magnetic order is undecided, since the lowest states are too close to rank with confidence.", "A non-collinear magnetic order, of which none was calculated, is likely to be lower.", "In its magnetic order, a distortion strains the crystal by up to 0.5% and shifts atoms by up to 0.03 Å, which is averaged out in the structure that is given."]}, "run_times": {"relaxation_and_ground_state": ["r²SCAN single point (21 atoms, 63 k-points, spin-polarised): 47 s on 4 vCPUs (AMD EPYC).", "r²SCAN single point, 116 runs: from 11 s (21 atoms, 275 k-points, light settings) to 7.0 min (42 atoms, 150 k-points, spin-polarised, light settings) on 16 vCPUs (AMD EPYC), summing to 2.2 h.", "r²SCAN relaxation, 15 runs: from 24 s (21 atoms, 176 k-points, 6 steps) to 4.5 min (42 atoms, 84 k-points, spin-polarised, 7 steps) on 16 vCPUs (AMD EPYC), summing to 28 min.", "r²SCAN single point, 3 runs (21 atoms, 275 k-points, spin-polarised, light settings): 5.9 to 7.3 min each on 16 vCPUs (AMD EPYC), summing to 20 min.", "r²SCAN single point, 3 runs (21 atoms, 275 k-points, spin-polarised, light settings): 5.9 to 9.2 min each on 32 vCPUs (AMD EPYC), summing to 23 min.", "r²SCAN single point with band energies (42 atoms, 160 k-points, bands at 128 k-points, spin-polarised): 6.8 min on 16 vCPUs (AMD EPYC).", "r²SCAN single point with density of states (42 atoms, 36 k-points, 288-point k-mesh for the density of states, spin-polarised): 2.8 min on 16 vCPUs (AMD EPYC).", "r²SCAN+SOC single point with density of states (42 atoms, 36 k-points, 288-point k-mesh for the density of states): 6.7 min on 16 vCPUs (AMD EPYC).", "Together these used 66 vCPU-hours."]}}